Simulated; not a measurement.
{"formula": "YCo2In5", "space_group": "Immm", "property": "magnetocrystalline anisotropy and orbital moments", "method": {"name": "r²SCAN with spin–orbit coupling, in the projected form, by second variation, summed by tetrahedra", "program": "dft", "known_error": "On 20 ferromagnetic metals in our tests, given their measured structures and orders, it had the measured easy direction for 16 and the anisotropy constant within a factor of two for 10, but another order can reverse its sign. r²SCAN has no unique form for spins that can tilt. On 60 random magnets with small cells, in the DFT code but with smearing, older PAW data and coarser k-meshes, the spin–orbit part in its multicollinear form, which we trust less, differed from the projected form's by a median of 21%, and had the other sign for 6. In the projected form, second variation came within 10% of self-consistent runs for 56 of the 58 of those that had both."}, "notes": ["The anisotropy is for 0 K, and includes the dipolar energy. We haven't tested the orbital moments against measurements.", "An element's sites are numbered as they come in the structure.", "The remaining notes are on the crystal's structure and ground state.", "r²SCAN puts the magnetic metals Cr, Fe and Co too low in energy beside many of their compounds, so one that has been made can seem unstable, most of all where that element is among its competing phases."], "caution": "The crystal's structure or ground state is in some doubt; see the notes after the results.", "values": {"anisotropy_constant_MJ_per_m3": 0.42, "anisotropy_energy_meV_per_magnetic_atom": 0.22, "easy_axis": "a", "hard_axis": "c", "direction_is_clear_of_the_k_point_error": true, "orbital_moments_μB": {"spins along a": {"Y": -0.009, "Co": 0.086, "In1": 0.0}, "spins along b": {"Y": -0.012, "Co": 0.092, "In1": -0.004}}}, "structure": {"cell": {"a": 4.093, "b": 7.887, "c": 10.413}, "sites": [["Y", "2a", 0, 0, 0], ["Co", "4j", 0.5, 0, 0.2483], ["In", "2d", 0.5, 0, 0.5], ["In", "8l", 0, 0.1992, 0.3472]], "relaxed_in": "r²SCAN", "starting_structure": "a guess, made by putting other elements into a known structure and scaling its cell"}, "ground_state": {"method": "r²SCAN", "program": "dft", "energy_above_hull_meV_per_atom": 197, "magnetic_order": "antiferromagnetic"}, "notes_on_the_results": {"notes": ["In the calculated order, spins are parallel out to 4.09 Å, and opposed in all of the Co–Co pairs at 4.44 Å and in none at 5.17 Å. The real crystal's pattern can be another.", "Spin–orbit coupling is added to the collinear state by second variation. In r²SCAN the spin moments within atomic spheres are Y ±0.07, Co ±1.36 μB.", "The easiest direction is a. Spins along b cost 0.219 meV per magnetic atom more, and along c, the hardest, 0.234. The barrier between the first two is K = 0.42 MJ/m³, to within about 0.04 from the k-points and how they are summed.", "In meV per magnetic atom, the energy along b less that along a is made of +0.216 from spin–orbit coupling in second variation with smearing, −0.003 from removing the smearing and +0.007 from the dipolar fields between the atoms (without a sample's shape). Half the change in each element's spin–orbit energy is Y +0.008, Co +0.114, In +0.093. That splits what two elements cause together equally between them, and would add up to the first part if second order were exact.", "Orbital moments are means over a site's atoms, projected on orthogonalised (Löwdin) atomic orbitals, in second variation, and positive where parallel to the atom's spin.", "The dipolar part is summed over the spin density of the run without spin–orbit coupling. It leaves out each atom's field on itself, taking an atom to be all the points that lie nearest to it.", "In its projected form, r²SCAN sees the spin density only along the direction that is being tested, so a tilt of the spins away from that direction has no exchange field.", "The finest k-mesh has 1,296 points. The directions' energies are summed on it by tetrahedra, which have no smearing but converge more slowly with the k-mesh. The density, the spin and orbital moments and the elements' shares have a Gaussian smearing of 0.1 eV. The PAW data and the cutoff, of 561 eV, are the defaults of the DFT code.", "The remaining notes are on the crystal's structure and ground state.", "Only some starts reach its moments, and DFT often gives such a metal moments that the real one lacks, so this one's may not be real."]}, "run_times": {"this_property": ["r²SCAN single point (16 atoms, 162 k-points, spin-polarised): 97 s on 8 vCPUs (Intel Xeon).", "NumPy and SciPy, dipolar sum over the spin density: 17 s on 8 vCPUs (Intel Xeon).", "r²SCAN single point with force-theorem magnetic anisotropy, continued from the converged state (16 atoms, 162 k-points, 1,296-point k-mesh for the non-self-consistent bands, spin-polarised): 21 min on 8 vCPUs (Intel Xeon).", "Together these used 3.0 vCPU-hours."]}}